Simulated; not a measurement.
{"formula": "Hf4ZrRh5", "space_group": "P4/mmm", "property": "relaxed structure and formation energy", "method": {"name": "r²SCAN", "program": "dft", "known_error": "On alloys and other crystals with few anions or none in our tests, it missed measured formation enthalpies by 0.05 eV per atom and volumes by 1.5% on average. Its competing phases and elements may have used any of our builds. Put on one zero, their energies agreed within 0.13 meV per atom in nine of ten, but about one magnetic run in fifty ended in another state."}, "notes": ["A learned potential took the relaxation's first steps, and DFT finished it. No distortion of lower symmetry was looked for, except any that an order of spins or orbitals brings, so the crystal may be unstable against one.", "The values with spin–orbit coupling rest on a further run, with no atom moved. All the others leave it out.", "The hull is built from a list of measured and predicted phases of these elements, in the same method. Most of those were relaxed by a learned potential and then loosely by DFT, which in a few left the potential's cell as it was.", "In our tests the cohesive energies of 22 transition metals missed by 0.4 eV per atom on average, and a compound carries its elements' errors in proportion.", "The states at the Fermi level are averaged over about 0.1 eV.", "A label such as Hf1 counts that element's sites, in the structure's order.", "The formation energy is relative to hcp Hf, ω-Zr (lower in r²SCAN than its usual form) and fcc Rh.", "Our list of phases has no other structure of this formula, so none was compared."], "caution": "Some of these results are doubtful; see the notes after them.", "structure": {"cell": {"a": 3.231, "c": 16.618}, "sites": [["Hf", "2g", 0, 0, 0.2036], ["Hf", "2g", 0, 0, 0.402], ["Zr", "1a", 0, 0, 0], ["Rh", "1d", 0.5, 0.5, 0.5], ["Rh", "2h", 0.5, 0.5, 0.112], ["Rh", "2h", 0.5, 0.5, 0.3056]], "relaxed_in": "r²SCAN", "before_relaxation": {"source": "a calculated one from the Alexandria database", "space_group": "P4/mmm", "cell": {"a": 3.272, "c": 16.414}, "sites": [["Hf", "2g", 0, 0, 0.2012], ["Hf", "2g", 0, 0, 0.4008], ["Zr", "1a", 0, 0, 0], ["Rh", "1d", 0.5, 0.5, 0.5], ["Rh", "2h", 0.5, 0.5, 0.1087], ["Rh", "2h", 0.5, 0.5, 0.304]]}}, "values": {"formation_energy_eV_per_atom": -0.865, "energy_above_hull_meV_per_atom": 74, "cohesive_energy_eV_per_atom": 6.7, "band_gap_eV": 0.0, "states_at_fermi_level_per_eV_per_atom": 0.78, "unenhanced_sommerfeld_coefficient_mJ_per_K2_per_mol_of_atoms": 1.84, "density_g_per_cm3": 12.64, "volume_Å3_per_atom": 17.34, "magnetic_order": "none", "list_of_orders": [{"order": "spins opposed in all of the Zr–Zr pairs at 16.62 Å (0.2 μB on Zr)", "energy_meV_per_magnetic_atom": -5.1}, {"order": "parallel spins (0.2 μB on Zr)", "energy_meV_per_magnetic_atom": -4.6}, {"order": "no moments", "energy_meV_per_magnetic_atom": 0}], "formation_energy_with_spin_orbit_eV_per_atom": -0.871, "band_gap_with_spin_orbit_eV": 0.0, "states_at_fermi_level_with_spin_orbit_per_eV_per_atom": 0.78, "dimensions_of_bonding": 3, "is_polar": false, "nearest_neighbours_Å": {"Hf–Rh": 2.75, "Zr–Rh": 2.95}, "neighbours": {"Hf1": "8 Rh (4 at 2.75 and 4 at 2.84 Å), 5 Hf (4 at 3.23 and 1 at 3.30 Å) and 1 Zr at 3.38 Å", "Hf2": "8 Rh (4 at 2.79 and 4 at 2.81 Å) and 6 Hf (4 at 3.23, 1 at 3.26 and 1 at 3.30 Å)", "Zr": "8 Rh at 2.95 Å, 4 Zr at 3.23 Å and 2 Hf at 3.38 Å", "Rh1": "8 Hf at 2.81 Å and 6 Rh at 3.23 Å", "Rh2": "4 Hf at 2.75 Å, 4 Zr at 2.95 Å and 5 Rh (1 at 3.22 and 4 at 3.23 Å)", "Rh3": "8 Hf (4 at 2.79 and 4 at 2.84 Å) and 6 Rh (1 at 3.22 and 5 at 3.23 Å)"}, "lowest_mixture_of_other_formulas": [{"formula": "HfRh", "space_group": "Cmcm", "share_of_atoms": 0.6, "formation_energy_eV_per_atom": -0.946, "structure_is_by_analogy": true}, {"formula": "HfZrRh2", "space_group": "Cmcm", "share_of_atoms": 0.4, "formation_energy_eV_per_atom": -0.929, "structure_is_from": "OQMD"}], "energy_above_that_mixture_meV_per_atom": 74}, "notes_on_the_results": {"notes": ["In a separate calculation of its elastic constants at 0 K, a strain lowered the structure's energy, so it came out mechanically unstable. These values are for it undistorted.", "This is the lowest state found from 14 collinear starts. The list's distances and energies, per Zr, are from rougher runs with fewer k-points, on the structure relaxed from parallel spins. With the two compared states relaxed and with the full k-points, the lowest of them loses its moments."]}, "run_times": {"relaxation_and_ground_state": ["The learned potential PET-MAD, first guess at the structure, which DFT may not use (10 atoms): 17 s on 4 vCPUs (AMD EPYC).", "r²SCAN single point, 19 runs (10 atoms): from 8 s (256 k-points, light settings) to 5.1 min (484 k-points, spin-polarised) on 4 vCPUs, summing to 25 min.", "r²SCAN single point, 12 runs (20 atoms, spin-polarised): from 23 s (128 k-points, light settings) to 2.3 min (242 k-points) on 16 vCPUs, summing to 12 min.", "r²SCAN relaxation (10 atoms, 256 k-points, 6 steps): 11 s on 16 vCPUs (AMD EPYC).", "r²SCAN single point with band energies (10 atoms, 288 k-points, bands at 145 k-points): 8 s on 16 vCPUs (AMD EPYC).", "r²SCAN single point with density of states (10 atoms, 98 k-points, 784-point k-mesh for the density of states): 43 s on 4 vCPUs (Intel Xeon).", "r²SCAN+SOC single point with density of states (10 atoms, 98 k-points, 784-point k-mesh for the density of states): 47 s on 16 vCPUs (Intel Xeon).", "Together these used 5.2 vCPU-hours."]}}